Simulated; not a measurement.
{"formula": "P2O5", "space_group": "Pnma", "property": "point defect", "of": {"defect": "interstitial Li"}, "method": {"name": "r²SCAN+rVV10 supercell at one k-point, searched from several starting structures in PBEsol, corrected for its size, and set against HSE06's band edges", "program": "VASP 6.6.1, with our DFT code for the band edges and the permittivity, and pydefect 0.10.1 for the correction"}, "notes": ["Charges from +1 to −1 were calculated, in a supercell of 112 atoms whose images lie 11.5 Å apart. There, at one mean-value k-point, away from Γ, VASP relaxed nine defect structures with PBEsol, and then, with r²SCAN+rVV10, the best at each charge that the defect held. A relaxation stops, often at its first step in the second functional, once it is predicted to gain under 4 meV more in the first or 8 meV in the second, and that gain is counted. One that runs out of steps may have up to 50 meV left. The size correction (after Kumagai and Oba) uses a static permittivity of 4.0 to 7.3 by axis.", "Only its likeliest places were calculated, so a lower one may have been missed. Only the nearest neighbours are listed, so longer bonds may be left out. HSE06 often makes so wide a gap too narrow, by a few tenths of an eV or, in the widest, by over 2 eV, so levels may lie further from one edge or both than is given, and one just inside the true gap may be missed. The edges' error also passes into the formation energies of charged states, and of those with a shallow or localised carrier.", "The remaining notes are on the crystal's structure and ground state.", "The gap in r²SCAN+rVV10 is typically 20 to 30% too narrow, by our tests."], "caution": "Some of these results are doubtful; see the notes after them.", "structure": {"cell": {"a": 9.1, "b": 4.899, "c": 7.108}, "sites": [["P", "4c", 0.0943, 0.25, 0.1581], ["P", "4c", 0.2619, 0.25, 0.7972], ["O", "4c", 0.1425, 0.25, 0.6635], ["O", "4c", 0.2257, 0.25, 0.0146], ["O", "4c", 0.4443, 0.25, 0.4133], ["O", "8d", 0.1299, 0.0017, 0.2905]], "relaxed_in": "r²SCAN+rVV10", "starting_structure": "a measured one from the Crystallography Open Database"}, "values": {"host_band_gap_eV": 7.43, "stable_charges": null, "transition_levels": [{"charges": "+1/0", "above_valence_band_eV": null, "below_conduction_band_eV": null}], "formation_energy_with_fermi_level_at_valence_band_top_eV": {"+1": -2.66, "0": null}, "formation_energy_with_fermi_level_in_mid_gap_eV": 1.06, "growth_for_these_energies": {"favours_the_defect": "most", "chemical_potentials_from_elements_at_0_K_eV": {"Li": -3.4}, "in_equilibrium_with": ["elemental P", "solid LiPO₃ from our own calculations"]}, "unpaired_electrons": {"+1": 0, "0": 1}}, "ground_state": {"method": "r²SCAN+rVV10", "program": "our DFT code", "energy_above_hull_meV_per_atom": 0, "magnetic_order": "none"}, "notes_on_the_results": {"notes": ["Aligned by the mean electrostatic potential, HSE06's valence-band top lies 0.85 eV below r²SCAN+rVV10's, and its conduction-band bottom 0.47 eV above r²SCAN+rVV10's, whose gap is 6.11 eV with the supercell's settings. Unless it is said below, a deep level stays put while those edges move, so its depth changes by that edge's shift.", "At a charge of +1, it has 4 O at 1.99 to 2.02 Å. At a charge of −1, it has 4 O at 1.75 to 2.12 Å, and 3 O atoms have moved 1.0 to 1.4 Å off their sites. At a charge of 0 the defect has the localised electron. 34% of its orbital is on one P, with 51% in all on three O nearby. The P's 4 bonds to O, of 1.44 to 1.60 Å, lengthen by between 0.03 and 0.50 Å. The P moves 0.26 Å relative to those neighbours.", "From its element at 0 K, whatever else that would form, it costs 3.40 eV less.", "The following capture's numbers are only for information, and aren't settled, since the energy of one of its two charges isn't. At a charge of 0 the defect can capture a hole from the valence-band top, which frees 4.82 eV. The atoms then move, by 4.5 amu^½ Å in mass-weighted distance, and give 3.36 eV to phonons, so the emission peaks at 1.46 eV. Of that relaxation, 0.33 eV is the correction for the cell's size, mostly for the ions' polarisation beyond it. The motion and its forces are only those within the cell. By the forces that set off that motion, the phonons' mean energy is 59 meV, and so the Huang–Rhys factor is 57. That makes the band 1.05 eV wide at half its height in the cold, and 1.16 eV at 300 K. The two states' parabolas cross 0.16 eV up, which is the classical barrier to capture without light. Any error in HSE06's gap passes into these energies.", "At a charge of −1 the defect has more electrons than its kind usually holds. The extra electrons may be trapped on the host's atoms beside it, and no run shows whether they would be lower if trapped far away.", "At a charge of 0 the electron is loosely trapped. In our tests such ones came out up to 1.1 eV deeper than in HSE06, so that charge's energy and levels aren't settled. A charge more negative than 0 would be unusual for this defect, and isn't counted. Whether a charge more negative than 0 is stable isn't known, since that turns on an energy that this method can't give.", "These numbers aren't settled, and are only for information. The charges that came out stable are +1, 0 and −1. With the Fermi level at the valence-band top, the formation energy came out at 2.16 eV at a charge of 0 and 8.74 eV at −1. A localised carrier's energy is from an orbital of the distorted cell without it, and moves with its band edge from r²SCAN to HSE06. Counted from the valence-band top, the runs put the level (+1/0) at 4.82 eV and the level (0/−1) at 6.58 eV.", "O₂ is taken as no richer than at 1000 K and 1 bar, and all else is at 0 K. With the Fermi level less than 2.66 eV above the valence-band top its energy is below zero, so it would form until it had pushed the Fermi level back."], "on_the_method": {"known_error": "This sort of defect wasn't checked systematically, but donors' levels deeper than 0.1 eV were 0.4 eV from measured ones on average, and anion vacancies' 0.6 eV; formation energies were 0.5 eV off for Schottky and Frenkel pairs, nearly all in halides, and a like calculation of neutral oxygen vacancies was 0.8 eV off."}}, "run_times": {"this_property": ["Our DFT code, r²SCAN single point, 2 runs (28 atoms): 11 s (36 k-points) and 23 s (120 k-points) on 4 vCPUs (Intel Xeon 6975P-C).", "Our DFT code, r²SCAN single point with band energies, 3 runs (28 atoms): from 11 s (72 k-points, bands at 4 k-points) to 34 s (36 k-points, bands at 65 k-points) on 4 vCPUs, summing to 62 s.", "Our DFT code, HSE06 single point with band energies (28 atoms, 16 k-points, bands at 2 k-points): 65 s on 16 vCPUs (AMD EPYC).", "Our DFT code, r²SCAN DFPT Γ-point phonons, permittivity and Born charges with their ground state (28 atoms, 36 k-points, further k-points of its own for the field's response): 40 s on 16 vCPUs (AMD EPYC).", "pydefect, finite-size charge corrections, 16 runs: 2 to 4 s each on 4 vCPUs (AMD EPYC), summing to 44 s.", "Its runs, timed or not, include those on the perfect crystal, and any on an element, but not those behind its hull of competing phases."]}}